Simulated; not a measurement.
{"formula": "Ca2PbFeCl8", "space_group": "P2/m", "property": "refractive index and optical absorption", "method": {"name": "r²SCAN+U+rVV10 by independent particles, moved to HSE06's gap, without excitons, local fields, phonons or spin–orbit coupling", "program": "dft", "known_error": "We have no test on magnets, and in our tests on 54 other crystals with direct gaps over 1.2 eV, it missed the refractive index measured below the gap by 3% on average."}, "notes": ["In a magnet one shift for all transitions is crude, and those within an ion's own shell, which colour many such crystals, are missing. If p, d or f levels of Pb form a band edge, spin–orbit coupling mixes them, which can brighten a weak or forbidden transition, though not one that parity forbids, and can shrink the spread between polarisations.", "The onsets share the error of HSE06's gap. In our tests on 44 magnetic insulators of 3d metals, HSE06 missed the measured gap, mostly an edge of absorption, by 0.7 eV on average, and was usually too wide.", "The remaining notes are on the crystal's structure and ground state.", "In our tests on five chlorides and bromides, the gap in r²SCAN with a U was up to 1.5 eV too narrow.", "r²SCAN+U+rVV10 can choose the wrong magnetic order, or give one to a crystal that really has none."], "values": {"refractive_index_at_long_wavelengths": 1.83, "electronic_permittivity": 3.34, "refractive_index_at_589_nm": 1.87, "refractive_index_at_589_nm_by_polarisation": {"at 39° from a": 1.83, "at 38° from c": 1.86, "along b": 1.91}, "birefringence_at_long_wavelengths": 0.073, "birefringence_at_589_nm": 0.082, "abbe_number": 30, "onset_of_direct_absorption_at_1_per_μm_eV": 4.32, "onset_above_band_gap_eV": 0.42, "onset_of_direct_absorption_at_10_per_μm_eV": 5.42, "direct_absorption_at_589_nm_per_μm": 0, "efficiency_of_an_ideal_solar_cell_0.5_μm_thick_by_direct_absorption_percent": 0.0}, "structure": {"cell": {"a": 6.097, "b": 8.173, "c": 6.395, "beta": 90.31}, "sites": [["Ca", "2i", 0, 0.2625, 0], ["Pb", "1g", 0.5, 0, 0.5], ["Fe", "1h", 0.5, 0.5, 0.5], ["Cl", "2m", 0.2347, 0, 0.8631], ["Cl", "2n", 0.2534, 0.5, 0.8252], ["Cl", "4o", 0.2647, 0.2822, 0.3467]], "relaxed_in": "r²SCAN+U+rVV10 (U = 2.5 eV on Fe)", "starting_structure": "a calculated one from the Alexandria database"}, "ground_state": {"method": "r²SCAN+U+rVV10", "program": "dft", "energy_above_hull_meV_per_atom": 46, "magnetic_order": "antiferromagnetic"}, "notes_on_the_results": {"notes": ["Every transition is moved up by 0.70 eV, which makes the least direct gap 3.90 eV, as in HSE06. That is also its band gap.", "The transition across r²SCAN+U+rVV10's least direct gap is forbidden or nearly so: its Kane energy 2|p|²/m is under 0.01 eV. The first transition at that point whose mean Kane energy is 1 eV or more lies 1.61 eV higher.", "Direct absorption that is under 1 per μm, but can still matter in a thick piece, begins at the least direct gap of 3.90 eV.", "Some polarisation reaches 1 per μm at 4.27 eV, and at 4.93 eV all of them do, a spread of 0.66 eV. The first polarisation lies along b and the last along b, 0° apart. In between, the strongest absorption falls back to 0.95 per μm, at 4.85 eV.", "Up to 11 eV, the mean ε₂, smoothed by 0.1 eV, has 5 peaks, of which the lowest in energy and the most prominent are 0.32 at 4.5 eV, 3.3 at 6.0 eV, 4.2 at 7.7 eV and 3.5 at 10.4 eV."]}, "run_times": {"this_property": ["HSE06 single point with band energies (24 atoms, 12 k-points, bands at 3 k-points, spin-polarised): 47 s on 16 vCPUs (Intel Xeon).", "r²SCAN+U+rVV10 single point with independent-particle optics (24 atoms, 54 k-points, 251 bands, k·p interpolation between the k-points, spin-polarised): 2.1 min on 16 vCPUs (Intel Xeon).", "r²SCAN+U+rVV10 single point with independent-particle optics (24 atoms, 54 k-points, 1 k-point for the optics, 80 empty bands, spin-polarised): 88 s on 16 vCPUs (Intel Xeon).", "Together these used 70 vCPU-minutes."]}}